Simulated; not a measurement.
{"material": "amorphous Ge₁₁Se₈₉", "family": "selector and phase-change alloys", "design": {"base": "Se", "second": "Ge", "second_percent": 11, "third": null, "third_percent": 0, "fourth": null, "fourth_percent": 0}, "nominal_atomic_percent": {"Ge": 11.0, "Se": 89.0}, "method": "One cell of this glass, which learned potentials quenched from the melt and DFT then relaxed. One cell's values scatter about the glass's. The melts were cooled under a load, which was chosen to bring six trial glasses near their measured densities. So fast a quench leaves more disorder than a real glass has, and the composition may really crystallise or unmix. VASP then calculated the cells in r²SCAN+rVV10 at one k-point, without spin. A cell counts as relaxed if no force is over 0.15 eV/Å. A learned potential proposes how the ions follow a strain or a field, and directions in which it slides are pinned. That can leave one cell's modulus a fifth too high. The moduli are Voigt's averages, an upper bound. Neighbours are counted within 0.4 Å of the sum of their covalent radii but not across four-membered rings, and their means are over the atoms. The mean bond length averages each kind of bond's median. The formation energy is from the elements' crystals and molecules, whose runs had their own cutoff and k-meshes, with no correction. The electrons' responses are plain r²SCAN's. The spectrum is of independent electrons on a finer mesh, with the empty bands raised by HSE06's shift. Tauc's line is fitted where α is 100,000 to 400,000 per cm. The index is at 1550 nm, from that spectrum alone. The index leaves out the defects' absorption, below the Tauc gap or under 0.25 eV in r²SCAN. A nearly gapless cell's index can be a fifth from the others'.", "check_against_measurements": {"summary": "Against measurements on chalcogenide films and glasses, this method's mean error, and its root-mean-square error in a change, were: density 3% low and 4% (32 cases, and 1 with no value); Young's modulus 14% low and 20% (32 cases); index 7% high and 11% (18 cases); dielectric constant κ 4% high and 24% (8 cases, and 2 with no value); Tauc gap 22% low and 29% (27 cases). Over amorphous materials of all sorts, they were 1% high and 2% for 50 bond lengths, and 1% high and 13% for 53 coordination numbers. Between like materials the Tauc gap did no better than predicting no change. There were too few cases to judge dielectric constant κ. No formation energy or thermal conductivity was compared.", "properties": {"density": {"bar": "met", "least_change_taken_as_resolved": "10%"}, "Young's modulus": {"bar": "missed, with an error in a change of 20%, against a bar of 13% and 44% for predicting no change", "least_change_taken_as_resolved": "22%"}, "refractive index": {"bar": "missed, with an error in a change of 11%, against a bar of 3.5% and 22% for predicting no change", "least_change_taken_as_resolved": "13%"}, "mean bond length": {"bar": "missed, with an error in a change of 2.7% among films, against a bar of 2% and 22% for predicting no change", "least_change_taken_as_resolved": "4%"}, "mean coordination number": {"bar": "missed, with an error in a change of 13% (15% among films), against a bar of 10% and 69% for predicting no change", "least_change_taken_as_resolved": "17%"}}, "failed": {"Tauc gap, between like materials": "an error in a change of 29%, against a bar of 9% and 24% for predicting no change"}}, "atoms_in_the_cell": {"Ge": 11, "Se": 89}, "density_g_per_cm3": 4.311, "youngs_modulus_gpa": 12.615, "mean_coordination": 2.22, "mean_bond_length_angstrom": 2.374, "formation_energy_ev_per_atom": -0.008, "bulk_modulus_gpa": 11.474, "shear_modulus_gpa": 4.79, "failures": [], "structure_from_the_learned_potential": {"cubic_cell_side_angstrom": 14.534, "positions_angstrom": {"Ge": [[1.609, 1.351, 13.746], [1.78, 8.923, 12.679], [2.403, 12.571, 12.161], [3.147, 7.409, 4.39], [0.141, 8.948, 9.482], [1.076, 0.471, 5.194], [4.815, 4.424, 5.647], [8.963, 12.86, 6.723], [5.85, 7.86, 6.636], [1.573, 10.363, 3.414], [0.636, 12.604, 9.617]], "Se": [[6.829, 1.116, 11.886], [7.127, 1.666, 1.54], [8.655, 5.404, 11.085], [10.824, 8.304, 4.978], [0.05, 12.463, 11.922], [0.23, 0.317, 0.842], [2.26, 8.542, 10.393], [3.004, 12.728, 9.87], [2.315, 7.081, 14.077], [7.392, 8.616, 1.445], [0.215, 5.34, 9.056], [8.096, 13.081, 14.106], [9.967, 4.112, 7.103], [11.808, 0.346, 11.149], [11.647, 12.661, 1.754], [8.288, 0.251, 10.218], [10.251, 3.686, 1.318], [10.494, 6.183, 8.058], [1.68, 0.598, 7.514], [10.659, 12.663, 8.41], [4.548, 7.501, 0.064], [3.496, 8.03, 6.654], [6.737, 5.654, 6.312], [5.987, 3.686, 9.499], [3.208, 10.702, 13.394], [5.659, 2.274, 5.011], [2.542, 3.262, 0.314], [0.883, 6.886, 4.043], [1.225, 2.719, 4.462], [10.769, 4.395, 4.905], [11.108, 0.953, 6.638], [10.389, 6.974, 11.35], [13.993, 8.887, 13.195], [9.965, 10.688, 9.503], [3.603, 9.192, 2.89], [12.949, 5.183, 5.293], [5.216, 13.354, 6.304], [2.813, 13.814, 4.069], [0.677, 11.178, 1.367], [7.939, 4.786, 13.24], [5.696, 6.897, 12.631], [9.627, 9.265, 0.819], [13.625, 13.792, 4.63], [12.342, 6.988, 1.813], [6.084, 11.877, 14.208], [14.147, 7.304, 7.873], [14.215, 0.003, 8.609], [9.867, 11.904, 4.698], [6.651, 12.384, 2.91], [10.712, 7.372, 0.063], [8.672, 2.591, 2.929], [0.067, 8.993, 4.667], [6.742, 7.993, 8.835], [11.501, 10.451, 5.555], [4.984, 13.089, 1.373], [4.031, 5.363, 3.604], [6.89, 8.873, 12.078], [14.491, 10.883, 8.13], [10.122, 1.655, 10.022], [13.048, 2.122, 12.097], [4.98, 1.032, 6.985], [7.377, 7.557, 3.473], [0.761, 1.843, 11.541], [12.976, 1.83, 1.183], [2.047, 11.881, 5.19], [3.106, 4.131, 7.297], [14.072, 5.654, 11.266], [14.334, 3.581, 6.202], [11.402, 11.529, 12.732], [7.001, 9.295, 5.103], [4.713, 3.47, 13.861], [12.922, 9.148, 11.12], [6.841, 12.188, 7.607], [13.722, 5.625, 0.489], [4.146, 5.04, 9.2], [6.024, 3.841, 1.19], [11.851, 5.027, 11.399], [5.886, 9.772, 10.193], [9.272, 11.255, 11.666], [8.393, 13.595, 1.968], [12.084, 1.002, 4.479], [14.071, 3.788, 1.935], [9.483, 3.013, 13.817], [5.026, 1.778, 10.58], [9.379, 7.804, 6.804], [3.419, 14.372, 13.374], [8.814, 0.649, 6.255], [11.408, 13.49, 13.985], [12.887, 10.739, 1.611]]}}, "structure_relaxed_by_dft": {"cubic_cell_side_angstrom": 14.446, "positions_angstrom": {"Ge": [[1.612, 1.365, 13.469], [1.747, 8.947, 12.56], [2.401, 12.559, 12.041], [3.175, 7.419, 4.458], [0.131, 8.865, 9.346], [1.104, 0.481, 5.044], [4.806, 4.456, 5.715], [8.97, 12.821, 6.725], [5.82, 7.875, 6.727], [1.625, 10.359, 3.419], [0.609, 12.542, 9.503]], "Se": [[6.965, 1.072, 11.731], [6.783, 1.818, 1.485], [8.484, 5.396, 10.923], [10.94, 8.257, 5.189], [0.04, 12.453, 11.825], [0.125, 0.25, 0.473], [2.241, 8.468, 10.294], [2.976, 12.737, 9.734], [2.224, 7.136, 14.008], [7.419, 7.89, 1.546], [0.082, 5.274, 9.068], [8.02, 13.012, 14.159], [9.698, 4.032, 6.892], [11.856, 0.479, 11.229], [11.443, 12.31, 1.819], [8.51, 0.205, 10.117], [10.127, 3.531, 1.126], [10.539, 5.862, 8.023], [1.639, 0.633, 7.386], [10.646, 12.613, 8.425], [4.436, 7.63, 0.169], [3.463, 8.08, 6.727], [6.69, 5.647, 6.549], [5.924, 3.643, 9.376], [3.235, 10.684, 13.236], [5.691, 2.333, 5.044], [2.298, 3.291, 0.232], [0.922, 6.897, 4.055], [1.238, 2.778, 4.444], [10.705, 4.274, 4.74], [11.174, 0.91, 6.412], [10.143, 7.046, 11.285], [13.864, 8.841, 13.025], [9.741, 10.676, 9.448], [3.669, 9.208, 2.956], [12.835, 5.062, 5.27], [5.317, 13.395, 6.372], [2.965, 13.818, 4.046], [0.669, 11.088, 1.358], [7.791, 4.685, 13.043], [5.613, 6.939, 12.673], [9.393, 8.974, 0.711], [13.648, 13.622, 4.405], [12.226, 6.875, 1.804], [6.114, 11.688, 14.256], [13.973, 7.188, 7.788], [14.09, 0.01, 8.44], [9.878, 11.755, 4.758], [6.71, 12.136, 3.021], [10.713, 7.258, 14.357], [8.369, 2.776, 2.791], [0.114, 9.003, 4.69], [6.695, 8.068, 8.928], [11.551, 10.422, 5.747], [4.928, 12.754, 1.558], [4.179, 5.442, 3.634], [6.857, 8.888, 12.152], [14.428, 10.811, 7.994], [10.266, 1.685, 9.844], [13.222, 2.347, 11.723], [5.373, 1.187, 7.16], [7.719, 7.325, 3.75], [0.986, 1.833, 11.199], [12.657, 1.67, 0.766], [2.186, 11.894, 5.18], [3.011, 4.166, 7.27], [13.904, 5.784, 11.273], [14.223, 3.457, 6.215], [11.108, 11.51, 12.583], [7.048, 9.182, 5.124], [4.415, 3.687, 13.618], [12.855, 9.284, 10.96], [6.864, 12.188, 7.695], [13.721, 5.475, 0.703], [4.042, 4.989, 9.218], [5.74, 3.975, 1.033], [11.677, 5.186, 11.516], [5.791, 9.821, 10.295], [8.911, 11.346, 11.552], [8.292, 13.539, 2.119], [12.07, 0.889, 4.212], [13.61, 3.468, 1.956], [9.256, 2.829, 13.585], [5.127, 1.639, 10.425], [9.506, 7.722, 7.02], [3.447, 14.292, 13.311], [8.866, 0.666, 6.088], [11.326, 13.287, 14.043], [12.836, 10.482, 1.651]]}}, "run_times": ["melt and quench on a learned NEP in LAMMPS, and an anneal on PET-MAD-S 1.6, 6 runs (100 atoms): 1,148 to 1,485 s each on 4 vCPUs (AMD EPYC).", "r²SCAN+rVV10 relaxation in VASP, 6 runs (100 atoms): 592 to 1,341 s each on 16 vCPUs (AMD EPYC).", "r²SCAN response to a field in VASP, with no result, 2 runs: 82 to 373 s each on 16 vCPUs (AMD EPYC, Intel Xeon).", "r²SCAN+rVV10 elastic constants in VASP, 6 runs (100 atoms): 855 to 1,329 s each on 16 vCPUs (AMD EPYC, Intel Xeon).", "HSE06 levels in VASP, 4 runs (100 atoms): 203 to 1,436 s each on 16 vCPUs (AMD EPYC, Intel Xeon).", "r²SCAN optical spectrum in VASP, 4 runs (100 atoms): 618 to 1,556 s each on 16 vCPUs (AMD EPYC, Intel Xeon).", "r²SCAN response to a field in VASP, 2 runs (100 atoms): 1,464 to 2,123 s each on 16 vCPUs (AMD EPYC).", "r²SCAN+rVV10 force constants in VASP, 2 runs (100 atoms): 403 to 810 s each on 16 vCPUs (AMD EPYC)."]}